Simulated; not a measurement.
{"formula": "Mg2TiSn", "space_group": "P4/mmm", "property": "Bader charges", "method": {"name": "r²SCAN, with Bader's analysis of the density", "program": "our DFT code", "known_error": "In our tests on over 100 crystals, our DFT code's and VASP's mean charges of an element differed by 0.01 e in the median, and by about 0.3 e at most, in perchlorates, where our DFT code's match a calculation with all the electrons."}, "notes": ["Sites are numbered by element in the order of the structure's list, and are given only where an element's atoms differ by 0.05 e or more.", "A range is over the atoms of one site, which the magnetic order or its distortion makes unlike.", "A Bader charge is not an oxidation state: in a salt it's usually smaller, and in an alloy it also counts how the atoms share the space.", "Our own script averages the atoms' charges, and gives any maximum of the density on a bond between two like atoms of a non-metal or metalloid to those atoms.", "Electrons between the atoms, as in an electride, count as an atom's unless the density has a maximum there.", "The values leave out spin–orbit coupling.", "The remaining notes are on the crystal's structure and ground state.", "r²SCAN can give a metal moments that are too large, or that the real one lacks, and can choose the wrong order."], "caution": "The crystal's structure or ground state is in some doubt; see the notes after the results.", "structure": {"cell": {"a": 4.256, "c": 4.436}, "sites": [["Mg", "2e", 0, 0.5, 0.5], ["Ti", "1a", 0, 0, 0], ["Sn", "1c", 0.5, 0.5, 0]], "relaxed_in": "r²SCAN", "starting_structure": "a calculated one from the Alexandria database"}, "values": {"mean_charges_e": {"Mg": 1.35, "Ti": -0.08, "Sn": -2.61}, "charges_of_unlike_sites_e": {"Mg": {"from": 1.31, "to": 1.38}}, "mean_basin_volumes_Å3": {"Mg": 7.9, "Ti": 22.9, "Sn": 41.7}}, "ground_state": {"method": "r²SCAN", "program": "our DFT code", "energy_above_hull_meV_per_atom": 41, "magnetic_order": "antiferromagnetic"}, "notes_on_the_results": {"notes": ["The remaining notes are on the crystal's structure and ground state.", "In its magnetic order, a distortion strains the crystal by up to 0.6%, which is averaged out in the structure that is given."]}, "run_times": {"this_property": ["Our DFT code, r²SCAN single point with Bader charges (8 atoms, 512 k-points, spin-polarised): 30 s on 16 vCPUs (AMD EPYC)."]}}